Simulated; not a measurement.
{"formula": "K3Tl(SeO3)2", "space_group": "P-3", "property": "refractive index and optical absorption", "method": {"name": "r²SCAN with spin–orbit coupling, by independent particles, with the shift that would give HSE06's gap without the coupling, and without excitons, local fields or phonons", "program": "dft", "known_error": "In our tests it missed 15 measured gaps of compounds of Tl, Pb or Bi by 0.4 eV on average, mostly too low, and eight refractive indices were 4% too high."}, "notes": ["Each transition is smeared by 0.1 eV, which limits how well an onset is placed.", "Local fields, which are strong in a molecule or a molecular ion, would lower the index most along its bonds, and can halve the birefringence.", "The remaining notes are on the crystal's structure and ground state.", "The gap in r²SCAN is typically 20 to 30% too narrow, by our tests.", "With spin–orbit coupling a gap in r²SCAN is usually too narrow, so it needn't be nearer the real one than the gap without."], "structure": {"cell": {"a": 6.2, "c": 6.997}, "sites": [["K", "1a", 0, 0, 0], ["K", "2d", "1/3", "2/3", 0.3663], ["Tl", "1b", 0, 0, 0.5], ["Se", "2d", "1/3", "2/3", 0.8471], ["O", "6g", 0.1207, 0.3943, 0.7427]], "relaxed_in": "r²SCAN", "starting_structure": "a calculated one, made by putting other elements into a structure from the Materials Project or the Crystallography Open Database and relaxing it with the learned potential PET-OMat"}, "values": {"refractive_index_at_long_wavelengths": 1.8, "electronic_permittivity": 3.26, "refractive_index_at_589_nm": 1.85, "refractive_index_at_589_nm_by_polarisation": {"across c": 1.89, "along c": 1.77}, "birefringence_at_long_wavelengths": 0.111, "birefringence_at_589_nm": 0.126, "abbe_number": 22, "onset_of_direct_absorption_at_1_per_μm_eV": 4.09, "onset_above_band_gap_eV": 0.21, "onset_of_direct_absorption_at_10_per_μm_eV": 4.78, "direct_absorption_at_589_nm_per_μm": 0, "efficiency_of_an_ideal_solar_cell_0.5_μm_thick_by_direct_absorption_percent": 0.0}, "ground_state": {"method": "r²SCAN", "program": "dft", "energy_above_hull_meV_per_atom": 19, "magnetic_order": "none"}, "notes_on_the_results": {"notes": ["Every transition is moved up by 0.74 eV, which without the coupling would make the least direct gap 4.58 eV, as in HSE06. The coupling narrows r²SCAN's least direct gap by 0.50 eV, to 3.34 eV, which the shift makes 4.09 eV. It narrows r²SCAN's band gap by 0.49 eV, and the same change turns the 4.37 eV in HSE06 into 3.88 eV.", "All polarisations reach 1 per μm together, at 4.09 eV.", "Up to 11 eV, the mean ε₂, smoothed by 0.1 eV, has peaks of 2.9 at 5.2 eV, 3.1 at 7.0 eV, 2.4 at 8.1 eV and 2.0 at 9.0 eV.", "Without the coupling, by the same functional and shift, absorption would reach 1 per μm at 4.58 eV, which is 0.21 eV above its band gap of 4.37 eV; the spread between polarisations would be 0.29 eV; the index at 589 nm would be 1.84; the Abbe number would be 24.7; a film's efficiency would be 0.0%."]}, "run_times": {"this_property": ["r²SCAN single point (12 atoms, 4×4×4 k-mesh): 4 s on 4 vCPUs (AMD EPYC).", "HSE06 single point with band energies (12 atoms, 3×3×3 k-mesh, bands at 4 k-points): 18 s on 16 vCPUs (Intel Xeon).", "r²SCAN+SOC single point with band energies (12 atoms, 4×4×4 k-mesh, with a search for the band edges over many further k-points): 12 s on 16 vCPUs (Intel Xeon).", "r²SCAN+SOC single point with independent-particle optics (12 atoms, 5×5×5 k-mesh, 15×15×15 k-mesh for the optics, 200 bands): 15 min on 16 vCPUs (Intel Xeon).", "r²SCAN single point with independent-particle optics (12 atoms, 5×5×5 k-mesh, 15×15×15 k-mesh for the optics, 100 bands): 66 s on 16 vCPUs (Intel Xeon).", "r²SCAN single point with independent-particle optics (12 atoms, 81 k-points, 100 bands, k·p interpolation between the k-points): 53 s on 4 vCPUs (Intel Xeon).", "Together these used 4.4 vCPU-hours."]}}